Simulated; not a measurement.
{"formula": "Cu2MnTe3", "space_group": "P2_1/m", "property": "orbital make-up of the electronic states", "method": {"name": "r²SCAN+rVV10, with Löwdin's projections of the states", "program": "our DFT code", "known_error": "In our tests on 61 crystals, our DFT code and VASP agreed within 0.05 eV on a centre and 1 point on a share nine times in ten, but another choice of orbitals often changes a share by 10 to 60% of itself, and typically moves a centre by 0.1 eV, or by 0.3 for an early metal's d and 0.7 for a metal's p."}, "notes": ["Our DFT code projects the states on free atoms' orbitals, made orthogonal by Löwdin's method, and our own script averages over energy, so counts and shares are approximate.", "A shell's centre is the mean energy of the middle 80% of its filled states, over all its element's atoms, and its marks are the means around their 10% and 90% points. Its count includes its share of the bonds, so a formally empty shell has one too.", "Energies are from the Fermi level, and states are counted down to −12 eV, or −17 for Te 5s and Te 5p. A shell may have gaps between its marks, so its centre is a mean and needn't be a level. Weight in a distant band can pull a mark far out, and the centre too.", "Densities of states are of both spins, and are converged to about 5%, except beside narrow peaks and in dips. Those at the Fermi level are averaged over about 0.1 eV, so beside a steep edge they take in its tail.", "The rest of the states lies in shells that aren't named, such as most elements' outer s, or in no orbital, as between the atoms. Most metals' empty p shells aren't projected on, so their neighbours' counts and shares take in part of that weight.", "These states are calculated without spin–orbit coupling, which would split Te 5p.", "The remaining notes are on the crystal's structure and ground state.", "r²SCAN+rVV10 can give a metal moments that are too large, or that the real one lacks, and can choose the wrong order."], "values": {"filled_shells": {"Cu 3d": {"electrons_per_atom": 9.7, "centre_eV": -3.01, "lower_mark_eV": -4.2, "upper_mark_eV": -1.6}, "Mn 3d": {"electrons_per_atom": 5.5, "centre_eV": -3.18, "lower_mark_eV": -4.6, "upper_mark_eV": -1.3}, "Te 5s": {"electrons_per_atom": 1.9, "centre_eV": -11.35, "lower_mark_eV": -12.3, "upper_mark_eV": -6.6}, "Te 5p": {"electrons_per_atom": 4.5, "centre_eV": -2.96, "lower_mark_eV": -5.4, "upper_mark_eV": -0.7}}, "states_at_the_fermi_level_per_eV_per_atom": 0.37, "mean_states_per_eV_per_atom_in_ranges_from_the_fermi_level": {"−1.5 to 0 eV": 0.72, "−0.3 to 0 eV": 0.42, "0 to 0.3 eV": 0.29, "0 to 1.5 eV": 0.29}, "shares_at_the_fermi_level_percent": {"Te 5p": 68, "Cu 3d": 15, "Mn 3d": 11, "Te 5s": 1, "the rest": 6}, "states_at_the_fermi_level_per_eV_per_atom_of_its_element": {"Cu 3d": 0.16, "Mn 3d": 0.24, "Te 5s": 0.007, "Te 5p": 0.5}}, "structure": {"cell": {"a": 7.477, "b": 3.785, "c": 10.224, "beta": 103.55}, "sites": [["Cu", "2e", 0.0438, 0.25, 0.4275], ["Cu", "2e", 0.5875, 0.25, 0.0809], ["Mn", "2e", 0.2211, 0.25, 0.7048], ["Te", "2e", 0.5827, 0.25, 0.8266], ["Te", "2e", 0.7176, 0.25, 0.4862], ["Te", "2e", 0.9426, 0.25, 0.1676]], "relaxed_in": "r²SCAN+rVV10", "starting_structure": "a calculated one from the Alexandria database"}, "ground_state": {"method": "r²SCAN+rVV10", "program": "our DFT code", "energy_above_hull_meV_per_atom": 15, "magnetic_order": "ferromagnetic"}, "notes_on_the_results": {"notes": ["Within 1.5 eV of the Fermi level the density of states, per eV and atom and averaged over about 0.1 eV, is highest (0.97) at −1.20 eV. Within 1.5 eV of the Fermi level it is lowest (0.12) at +1.10 eV."]}, "run_times": {"this_property": ["Our DFT code, r²SCAN+rVV10 single point with density of states (12 atoms, 180 k-points, 1,071-point k-mesh for the density of states, spin-polarised): 2.1 min on 16 vCPUs (AMD EPYC)."]}}